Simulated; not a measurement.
{"formula": "LiSrLuS3", "space_group": "C2/m", "property": "refractive index and optical absorption", "method": {"name": "r²SCAN by independent particles, moved to HSE06's gap, without excitons, local fields, phonons or spin–orbit coupling", "program": "dft", "known_error": "In our tests on 54 crystals with direct gaps over 1.2 eV, it missed the refractive index measured below the gap by 3% on average, while Abbe numbers were about a quarter too high, and absorption near the edge was often only half the measured."}, "notes": ["The onsets share the error of HSE06's gap. In our tests on 150 semiconductors to which it gave 1 to 4 eV, HSE06 missed the measured gap by 0.3 eV on average, and was up to about 1 eV too narrow in ionic ones.", "Coordinates of k are in the reciprocal axes of the conventional cell.", "The remaining notes are on the crystal's structure and ground state.", "The gap in r²SCAN is typically 20 to 30% too narrow, by our tests."], "structure": {"cell": {"a": 16.716, "b": 3.912, "c": 8.266, "beta": 104.1}, "sites": [["Li", "4i", 0.0036, 0, 0.701], ["Sr", "4i", 0.3651, 0, 0.9346], ["Lu", "4i", 0.3349, 0, 0.4154], ["S", "2a", 0, 0, 0], ["S", "2d", 0, 0.5, 0.5], ["S", "4i", 0.169, 0, 0.3622], ["S", "4i", 0.174, 0, 0.8074]], "relaxed_in": "r²SCAN", "starting_structure": "a calculated one from the Open Quantum Materials Database"}, "values": {"refractive_index_at_long_wavelengths": 2.25, "electronic_permittivity": 5.07, "refractive_index_at_589_nm": 2.35, "refractive_index_at_589_nm_by_polarisation": {"at 5° from c": 2.31, "nearly perpendicular to the bc plane": 2.37, "along b": 2.38}, "birefringence_at_long_wavelengths": 0.057, "birefringence_at_589_nm": 0.069, "abbe_number": 17, "onset_of_direct_absorption_at_1_per_μm_eV": 3.3, "onset_above_band_gap_eV": 0.64, "onset_of_direct_absorption_at_10_per_μm_eV": 4.08, "direct_absorption_at_589_nm_per_μm": 0, "efficiency_of_an_ideal_solar_cell_0.5_μm_thick_by_direct_absorption_percent": 2.1}, "ground_state": {"method": "r²SCAN", "program": "dft", "energy_above_hull_meV_per_atom": 9, "magnetic_order": "none"}, "notes_on_the_results": {"notes": ["Every transition is moved up by 0.58 eV, which makes the least direct gap 2.87 eV, as in HSE06. The band gap in HSE06 is 2.65 eV, and without phonons nothing is absorbed between the two.", "The transition across r²SCAN's least direct gap, at the zone-boundary point k = (1, 0, 0), is weak: its Kane energy 2|p|²/m is 0.05 eV, as a mean over polarisations. The first transition at that point whose mean Kane energy is 1 eV or more lies 1.05 eV higher.", "Direct absorption that is under 1 per μm, but can still matter in a thick piece, begins at the least direct gap of 2.87 eV.", "Some polarisation reaches 1 per μm at 3.12 eV, and at 3.54 eV all of them do, a spread of 0.42 eV. The first polarisation lies nearly perpendicular to the bc plane and the last at 30° from c, 66° apart. In between, the strongest absorption falls back to 1.2 per μm, at 3.24 eV.", "Up to 10 eV, the mean ε₂, smoothed by 0.1 eV, has a peak of 7.6 at 7.7 eV.", "Sunlight (AM1.5G) offers 4.5 mA/cm² above the band gap of 2.65 eV, of which a film 500 nm thick on a mirror, with no reflection at its front, absorbs 1.0 by direct transitions. With only the radiative loss of a perfect absorber with that gap, a film's efficiency would be 2.1%."]}, "run_times": {"this_property": ["HSE06 single point with band energies (12 atoms, 36 k-points, bands at 3 k-points): 10 s on 16 vCPUs (AMD EPYC).", "r²SCAN single point with independent-particle optics (12 atoms, 80 k-points, 126 bands, k·p interpolation between the k-points): 1.7 min on 4 vCPUs (Intel Xeon).", "r²SCAN single point with independent-particle optics (12 atoms, 80 k-points, 1 k-point for the optics, 41 empty bands): 19 s on 4 vCPUs (AMD EPYC).", "Together these used 11 vCPU-minutes."]}}